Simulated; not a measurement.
{"formula": "Tl2CoBr2F2", "space_group": "C2/m", "property": "magnetic ground state among collinear orders", "method": {"name": "r²SCAN+U+rVV10 (U = 2.3 eV on Co)", "program": "dft", "known_error": "On oxides and halides with a U in our tests, it told rightly whether a magnet has a net moment or is an antiferromagnet in 158 of 184, missed measured ordered moments by 0.3 μB on average, and gave an order to 10 of 11 that really have none. Its competing phases and elements may have used any of our builds. Put on one zero, their energies agreed within 0.13 meV per atom in nine of ten, but about one magnetic run in fifty ended in another state."}, "notes": ["The moments are spins alone, and a site's is that within a sphere whose radius is about 0.4 of its atom's shortest bond.", "The values with spin–orbit coupling rest on a further run, with no atom moved and the spins started along c. All the others leave it out.", "In our tests on five chlorides and bromides, the gap in r²SCAN with a U was up to 1.5 eV too narrow. We have tested no fluoride, whose gap may be several eV too narrow."], "caution": "Some of these results are doubtful; see the notes after them.", "values": {"magnetic_order": "antiferromagnetic", "kind_of_order_is_decided_in_this_method": true, "net_moment_μB_per_formula_unit": 0.0, "site_moments_μB": {"Co": [2.53, -2.53], "Br": [0.05, -0.05], "F": [0.03, -0.03]}, "with_spin_orbit": {"sizes_of_spin_moments_μB": {"Co": 2.53}}, "without_it_on_the_same_k_points": {"sizes_of_spin_moments_μB": {"Co": 2.53}}, "list_of_orders": [{"order": "the ground state's order (spins opposed in none of the Co–Co pairs at 3.89 Å, none at 6.55 Å and all at 7.16 Å)", "energy_meV_per_magnetic_atom": -1.1}, {"order": "spins opposed in none of the Co–Co pairs at 3.89 Å, all at 6.55 Å and all at 7.16 Å", "energy_meV_per_magnetic_atom": -0.9}, {"order": "spins opposed in none of the Co–Co pairs at 3.89 Å, all at 6.55 Å and none at 7.16 Å", "energy_meV_per_magnetic_atom": -0.6}, {"order": "parallel spins", "energy_meV_per_magnetic_atom": 0}, {"order": "spins opposed in all of the Co–Co pairs at 3.89 Å, half at 6.55 Å and half at 7.16 Å", "energy_meV_per_magnetic_atom": 0.6}]}, "structure": {"cell": {"a": 12.507, "b": 3.89, "c": 7.864, "beta": 122.93}, "sites": [["Tl", "4i", 0.1723, 0, 0.7198], ["Co", "2a", 0, 0, 0], ["Br", "4i", 0.4412, 0, 0.7328], ["F", "4i", 0.1745, 0, 0.0603]], "relaxed_in": "r²SCAN+U+rVV10 (U = 2.3 eV on Co)", "starting_structure": "a calculated one from the Alexandria database"}, "ground_state": {"method": "r²SCAN+U+rVV10", "program": "dft", "energy_above_hull_meV_per_atom": 70}, "notes_on_the_results": {"notes": ["By their coarse meshes of k-points, the list's energies can be several meV off.", "Spins are parallel out to 6.55 Å, and opposed in all of the Co–Co pairs at 7.16 Å and in none at 7.78 Å. The spins form alternating (001) layers, 6.6 Å apart.", "This is the lowest state found from six collinear starts. The list's distances and energies, per Co, are from rougher runs with fewer k-points, on the structure relaxed from parallel spins. With the full k-points, and relaxed only where that promised a gain, this state lies 1.1 meV per Co below parallel spins. Relaxing this order promised next to no gain, so its structure is the one to which the parallel start relaxed. The list leaves out the state without moments, which lies at +2260.", "The electrons with a U may settle in several states, and this is the lowest that a search found in this cell."]}}